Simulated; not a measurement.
{"formula": "Ba2OSe", "space_group": "Pmn2_1", "property": "point defect", "of": {"defect": "Se on O's site"}, "method": {"name": "r²SCAN+rVV10 supercell at one k-point, searched from several starting structures in PBEsol, corrected for its size, and set against HSE06's band edges", "program": "VASP 6.6.1, with our DFT code for the band edges and the permittivity, and pydefect 0.10.1 for the correction"}, "notes": ["Charges from +4 to −2 were calculated, in a supercell of 48 atoms whose images lie 10.7 Å apart. There, at one mean-value k-point, away from Γ, VASP relaxed 22 defect structures with PBEsol, and then, with r²SCAN+rVV10, the best at each charge that the defect held. A relaxation stops, often at its first step in the second functional, once it is predicted to gain under 4 meV more in the first or 8 meV in the second, and that gain is counted. One that runs out of steps may have up to 50 meV left. The size correction (after Kumagai and Oba) uses a static permittivity of 13 to 22 by axis.", "An electron that might trap itself beside it wasn't sought. Only the nearest neighbours are listed, so longer bonds may be left out.", "The remaining notes are on the crystal's structure and ground state.", "The gap in r²SCAN+rVV10 is typically 20 to 30% too narrow, by our tests."], "caution": "Some of these results are doubtful; see the notes after them.", "values": {"stable_charges": null, "transition_levels": null, "formation_energy_with_fermi_level_at_valence_band_top_eV": null, "formation_energy_with_fermi_level_in_mid_gap_eV": null}, "structure": {"cell": {"a": 4.107, "b": 8.483, "c": 6.553}, "sites": [["Ba", "2a", 0, 0.07, 0], ["Ba", "2a", 0, 0.6508, 0.0856], ["O", "2a", 0, 0.1251, 0.6207], ["Se", "2a", 0, 0.6479, 0.5933]], "relaxed_in": "r²SCAN+rVV10", "starting_structure": "a calculated one from the Open Quantum Materials Database"}, "ground_state": {"method": "r²SCAN+rVV10", "program": "our DFT code", "energy_above_hull_meV_per_atom": 104, "magnetic_order": "none"}, "notes_on_the_results": {"notes": ["The band edges are HSE06's, by our DFT code, 2.9 eV apart. Aligned by the mean electrostatic potential, HSE06's valence-band top lies 0.37 eV below r²SCAN+rVV10's, and its conduction-band bottom 0.29 eV above r²SCAN+rVV10's, whose gap is 2.24 eV with the supercell's settings. Unless it is said below, a deep level stays put while those edges move, so its depth changes by that edge's shift.", "The defect's levels aren't settled, since at a charge of +4 the whole cell rearranged. Started from the same rearrangement, the perfect supercell gains nothing that matters in PBEsol, so the rearrangement is the defect's own, and reaches too far for this cell.", "The study goes on without counting those runs of the defect, so none of the numbers below is settled. That leaves no calculated state at a charge of +4, though one there may be stable. It may lie far lower, so any formation energy below may be far too high, and any charge beyond those that were calculated is a guess. As the Fermi level rises through the gap, the defect's charge goes from +1 to 0. (+1/0) lies 0.30 eV above the valence-band top and 2.60 eV below the conduction-band bottom: its hole traps itself on a pair of Se that were 4.07 Å apart. That comes from the closed shell's own orbital, counted from the band edge, which avoids the self-interaction that spreads such a carrier. This level moves with that edge, so HSE06's shift is no part of its depth. This study doesn't try the perfect crystal, which may trap a hole as deeply by itself.", "At a charge of 0, it has 5 Ba at 3.06 to 3.11 Å, where O had 5 Ba at 2.53 to 2.81 Å. At a charge of +1 the defect has the trapped hole. It is shared by two Se, which close from 4.07 to 3.47 Å and hold 41% of its orbital each.", "Formation energy, not settled: 1.15 eV with the Fermi level in mid-gap (0.85 eV at the valence-band top and 1.15 eV at the conduction-band bottom), under the conditions of growth that favour the defect most, with chemical potentials, counted from the elements at 0 K, of −1.07 eV for Se and −1.94 eV for O, in equilibrium with solid BaO from the Materials Project and solid BaSe from the Materials Project. These energies put the crystal 104 meV per atom above its competing phases of other formulas, so it is taken as level with them, which narrows the chemical potentials' range or fixes them.", "At a charge of +1 the defect can capture an electron from the conduction-band bottom, which frees 2.60 eV. Its luminescence isn't settled, since its levels aren't, so these numbers are only for information. The atoms then move, by 8.1 amu^½ Å in mass-weighted distance, and give 0.75 eV to phonons, so the emission peaks at 1.85 eV. Of that relaxation, 0.25 eV is the correction for the cell's size, mostly for the ions' polarisation beyond it. The motion and its forces are only those within the cell. By the forces that set off that motion, the phonons' mean energy is 18 meV, and so the Huang–Rhys factor is 41. That makes the band 0.28 eV wide at half its height in the cold, and 0.47 eV at 300 K. The two states' parabolas cross 1.1 eV up, which is the classical barrier to capture without light. Any error in HSE06's gap passes into these energies.", "At a charge of +4 at least one starting structure didn't settle, or rearranged the whole cell, and is left out.", "These further numbers aren't settled. A state at a charge of +4 isn't counted, since the whole cell rearranged. If it is counted, then by r²SCAN+rVV10's own states, at +4, +2 and 0, without the trapped one, the uncounted state at a charge of +4 misses being stable by 0.38 eV. A carrier in a wide orbital is counted from its band edge there, and moves with it from r²SCAN to HSE06. The energy of so spread a hole depends on the cell. At its one k-point, the perfect crystal's highest filled level lies 0.22 eV below the valence-band top.", "The remaining notes are on the crystal's structure and ground state.", "Another structure of this formula, one built by analogy with a form of Ba₂OTe, in space group P4/nmm, lies 75 meV per atom below the crystal."], "on_the_method": {"known_error": "This sort of defect wasn't checked systematically, but donors' levels deeper than 0.1 eV were 0.4 eV from measured ones on average, and anion vacancies' 0.6 eV; formation energies were 0.5 eV off for Schottky and Frenkel pairs, nearly all in halides, and a like calculation of neutral oxygen vacancies was 0.8 eV off."}}, "run_times": {"this_property": ["Our DFT code, r²SCAN single point, 2 runs (8 atoms): 15 s (54 k-points) and 27 s (168 k-points) on 4 vCPUs (Intel Xeon).", "Our DFT code, r²SCAN single point with band energies, 3 runs (8 atoms): from 15 s (54 k-points, bands at 4 k-points) to 45 s (54 k-points, bands at 84 k-points) on 4 vCPUs (Intel Xeon), summing to 77 s.", "Our DFT code, HSE06 single point with band energies (8 atoms, 54 k-points, bands at 4 k-points): 80 s on 16 vCPUs (Intel Xeon).", "Our DFT code, r²SCAN DFPT Γ-point phonons, permittivity and Born charges with their ground state (8 atoms, 72 k-points, further k-points of its own for the field's response): 55 s on 16 vCPUs (Intel Xeon).", "pydefect, finite-size charge corrections, 27 runs: 2 to 3 s each on 4 vCPUs, summing to 65 s.", "Its runs, timed or not, include those on the perfect crystal, and any on an element, but not those behind its hull of competing phases."]}}